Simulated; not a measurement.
{"reaction": "ZrCl(OiPr)3 → Zr(OiPr)3 + Cl", "what": "Loss of Cl from chlorotriisopropoxozirconium as a radical, in the gas", "ligands": {"OiPr": "isopropoxo"}, "about": "Each species is calculated as one uncharged molecule in vacuum, in its lowest form found, whatever its form in a real solid, liquid or vapour. Molecules are chosen to fill series, and some have never been made.", "series": ["Loss of Cl from MCl(OiPr)3 as a radical, in the gas", "Loss of X from Zr(OiPr)3X as a radical, in the gas", "Loss of Cl from ZrClZ3 as a radical, in the gas", "Loss of Cl from ZrClₙ(OiPr)₄₋ₙ as a radical, in the gas"], "method": {"program": "The DFT code, in Gaussian basis sets, with all electrons and scalar relativity (X2C).", "structures": "Shapes, conformers and spins were searched with the learned potential OrbMol-v2. The lowest few of each spin were then relaxed in PBE0-D3(BJ), which also gave the harmonic vibrations. That used x2c-TZVPPall on C and H, and the energies' basis on other atoms.", "energies": "Single points on those structures, each with a search for lower electronic states, in x2c-TZVPPall (quadruple zeta from K on) with added diffuse functions, and with no counterpoise correction. Open shells are unrestricted, and so is a singlet where that lowers it. Each species has the spin that is lowest in ωB97M-V, which is the main method. ωB97M(2) is a double hybrid. Its second-order term can fail badly for a partly filled d shell, above all in the first row.", "thermal_terms": "An ideal gas at 1 bar, of rigid rotors with PBE0-D3(BJ)'s unscaled harmonic vibrations. The entropy of modes under about 100 cm⁻¹ is damped by Grimme's formula. Only one conformer counts, so entropies and free energies of floppy molecules are rough. All the methods share these terms, and the spin–orbit shift.", "charges_and_bond_orders": "Intrinsic charges and spin populations come from the DFT code's own form of intrinsic atomic orbitals, and bond orders are Wiberg–Mayer indices in similar orbitals.", "spin_orbit_coupling": "Its shift is that of self-consistent two-component PBE0, in a triple-zeta basis with spin–orbit core potentials on heavy atoms. A light degenerate radical has its first-order lowering instead, and a free F, Cl or Br atom has its hydride's shift plus that lowering (an atom's from the DFT code's built-in PBE atom)."}, "check_against_measurements": "This reaction counts as unchecked, as the check had too few cases like it. On 30 measured transition metals' bond enthalpies (nearly all to F, Cl or methyl, and none of them to Zr or Hf), ωB97M-V is off by a mean of 18 kJ/mol (4.8%), and passes the marks that were set beforehand.", "check_of_the_search": "Of 139 random reactions that were searched again, with 2.5 times the effort and other random starts, 0 of 263 species and 2 of 32 saddles came out over 4 kJ/mol lower. The largest fall in a barrier was 41 kJ/mol (13%). The reaction enthalpies moved by a mean of 0.1 kJ/mol (0.04%). That leaves out 1 whose repeat hadn't ended.", "products_less_reactants": {"enthalpy_at_298_K_kJ_per_mol": {"ωB97M-V": 511.1, "PBE0-D3(BJ)": 504.6, "r²SCAN-D4": 506.2, "ωB97M(2)": 505.7}, "agreement": "The 4 values agree on its sign. They span 6 kJ/mol, or 1% of ωB97M-V's.", "its_parts_kJ_per_mol": {"ωB97M-V electronic energy": 517.7, "spin–orbit shift": -3.7, "PBE0-D3(BJ) zero-point energy": -5.1, "heating to 298 K": 2.2}, "PBE0-D3(BJ)_entropy_at_298_K_J_per_mol_K": 157, "ωB97M-V_Gibbs_energy_at_1_bar_kJ_per_mol": {"298 K": 464, "500 K": 431, "700 K": 398}, "D3(BJ)_dispersion's_part_of_PBE0's_value_kJ_per_mol": 13.9}, "the_broken_bond_in_PBE0-D3(BJ)": {"ligand": "Cl", "distances_Å": {"Zr–Cl": 2.398}, "bond_order": 0.83, "relaxed_force_constant_N_per_m": 195, "ligand's_intrinsic_charge_e": -0.48, "ligand's_Bader_charge_e": -0.71, "electronic_energy_to_part_the_unrelaxed_fragments_kJ_per_mol": 531, "their_relaxation_afterwards_kJ_per_mol": {"the rest": -20, "the ligand": 0}}, "ceilings_on_the_rate": {"method": "A rough ceiling, as no path was searched: the equilibrium constant, times the rate at which the two products would rejoin if every collision of hard spheres 5 Å across did so, and at most kT/h. A barrier to rejoining, a change of spin or the need to line up makes the real rate lower, perhaps by powers of ten. It's the forward rate alone, in the high-pressure limit, so a small molecule at a reactor's pressure can be far slower, and a surface far faster. The rates aren't checked against measurements, and an error of 10 kJ/mol changes one 8-fold at 300 °C. The methods share their entropies, whose error can be tenfold too, and isn't in the spread.", "200 °C": {"log10_of_the_rate_per_s": {"ωB97M-V": -38.3, "PBE0-D3(BJ)": -37.5, "r²SCAN-D4": -37.7, "ωB97M(2)": -37.7}, "spread_across_methods_in_powers_of_ten": 0.7, "in_ωB97M-V": {"set_by": "the products' parting", "ΔH_kJ_per_mol": 511, "log10_of_the_prefactor_of_exp(−ΔH/RT)_per_s": 18.2}}, "300 °C": {"log10_of_the_rate_per_s": {"ωB97M-V": -28.4, "PBE0-D3(BJ)": -27.8, "r²SCAN-D4": -28.0, "ωB97M(2)": -27.9}, "spread_across_methods_in_powers_of_ten": 0.6, "in_ωB97M-V": {"set_by": "the products' parting", "ΔH_kJ_per_mol": 511, "log10_of_the_prefactor_of_exp(−ΔH/RT)_per_s": 18.2}}, "400 °C": {"log10_of_the_rate_per_s": {"ωB97M-V": -21.5, "PBE0-D3(BJ)": -21.0, "r²SCAN-D4": -21.1, "ωB97M(2)": -21.1}, "spread_across_methods_in_powers_of_ten": 0.5, "in_ωB97M-V": {"set_by": "the products' parting", "ΔH_kJ_per_mol": 511, "log10_of_the_prefactor_of_exp(−ΔH/RT)_per_s": 18.1}}}, "species": [{"species": "ZrCl(OiPr)3", "name": "chlorotriisopropoxozirconium", "formula": "C9H21ClO3Zr", "spin": "singlet", "starts_relaxed": {"by the learned potential": 48, "by DFT, until clearly higher": 2}, "in_PBE0-D3(BJ)": {"bonds_to_the_centre": [{"ligand": "Cl", "count": 1, "distances_Å": {"Zr–Cl": 2.398}, "bond_order": 0.83, "relaxed_force_constant_N_per_m": 195, "ligand's_intrinsic_charge_e": -0.48}, {"ligand": "OiPr", "count": 3, "distances_Å": {"Zr–O": 1.906}, "bond_order": 1.02, "relaxed_force_constant_N_per_m": 388, "ligand's_intrinsic_charge_e": -0.35}], "angles_degrees": {"Cl–Zr–O": [110], "O–Zr–O": [109]}, "centre's_charge_e": {"intrinsic": 1.51, "Bader": 2.58}, "dipole_moment_D": 4.29, "highest_filled_level_eV": -7.89, "orbital_gap_eV": 7.52, "zero_point_energy_kJ_per_mol": 774.7, "entropy_at_298_K_J_per_mol_K": 639, "strongest_harmonic_infrared_bands_[cm⁻¹,km/mol]": [[1048, 377], [1177, 462], [1196, 542], [1242, 245], [3131, 163]], "atoms_Å": "Zr 0.000 0.000 0.000; Cl 0.799 1.978 1.096; C -1.659 -3.068 1.970; C -0.208 -2.628 1.977; C 0.717 -3.689 1.417; O -0.069 -1.442 1.244; H -1.796 -3.961 2.583; H -1.977 -3.299 0.950; H -2.302 -2.278 2.360; H 0.089 -2.407 3.010; H 1.749 -3.336 1.415; H 0.665 -4.602 2.013; H 0.435 -3.931 0.390; C -4.020 -0.279 -0.250; C -3.035 0.295 -1.249; C -3.022 -0.476 -2.554; O -1.749 0.305 -0.693; H -5.037 -0.247 -0.648; H -3.768 -1.318 -0.027; H -3.996 0.289 0.681; H -3.308 1.338 -1.456; H -2.290 -0.052 -3.243; H -2.759 -1.521 -2.371; H -4.004 -0.447 -3.030; C 2.444 -2.359 -2.136; C 1.884 -1.001 -2.512; C 0.995 -1.066 -3.738; O 1.167 -0.469 -1.433; H 3.062 -2.283 -1.240; H 3.055 -2.763 -2.945; H 1.631 -3.060 -1.935; H 2.719 -0.318 -2.716; H 1.553 -1.431 -4.602; H 0.598 -0.078 -3.976; H 0.154 -1.741 -3.559"}}, {"species": "Zr(OiPr)3", "name": "triisopropoxozirconium", "formula": "C9H21O3Zr", "spin": "doublet", "⟨S²⟩_in_ωB97M-V": 0.751, "starts_relaxed": {"by the learned potential": 48, "by DFT, until clearly higher": 2}, "in_PBE0-D3(BJ)": {"bonds_to_the_centre": [{"ligand": "OiPr", "count": 3, "distances_Å": {"Zr–O": 1.923}, "bond_order": 0.99, "relaxed_force_constant_N_per_m": 372, "ligand's_intrinsic_charge_e": -0.39}], "angles_degrees": {"O–Zr–O": [120]}, "centre's_charge_e": {"intrinsic": 1.15, "Bader": 2.04}, "centre's_intrinsic_spin_population": 1.04, "dipole_moment_D": 0.16, "highest_filled_level_eV": -4.3, "orbital_gap_eV": 3.18, "zero_point_energy_kJ_per_mol": 769.6, "entropy_at_298_K_J_per_mol_K": 631, "strongest_harmonic_infrared_bands_[cm⁻¹,km/mol]": [[1048, 463], [1180, 338], [1200, 945], [3127, 161], [3132, 162]], "atoms_Å": "Zr 0.000 0.000 0.000; C -1.759 -2.781 2.358; C -1.619 -1.289 2.593; C -2.965 -0.604 2.737; O -0.902 -0.704 1.546; H -2.279 -3.261 3.190; H -0.778 -3.244 2.249; H -2.329 -2.964 1.443; H -1.046 -1.132 3.517; H -3.556 -0.746 1.829; H -3.523 -1.014 3.581; H -2.833 0.467 2.897; C 1.731 -1.050 -3.489; C 1.076 -1.950 -2.459; C 2.030 -3.005 -1.931; O 0.587 -1.184 -1.396; H 2.589 -0.538 -3.047; H 2.079 -1.628 -4.348; H 1.025 -0.297 -3.842; H 0.220 -2.455 -2.926; H 1.534 -3.631 -1.189; H 2.388 -3.645 -2.741; H 2.892 -2.529 -1.459; C 0.046 3.673 -1.780; C 0.293 3.288 -0.333; C -0.696 3.945 0.610; O 0.231 1.898 -0.196; H 0.765 3.178 -2.434; H 0.137 4.752 -1.917; H -0.960 3.370 -2.081; H 1.307 3.604 -0.055; H -1.715 3.646 0.352; H -0.500 3.643 1.640; H -0.630 5.033 0.550"}}, {"species": "Cl", "name": "chlorine atom", "formula": "Cl", "smiles": "[Cl]", "spin": "doublet", "⟨S²⟩_in_ωB97M-V": 0.752}], "run_times": ["search over shapes, conformers and spins, with the learned potential OrbMol-v2, 2 runs (34 to 35 atoms): 302 to 319 s each on 4 vCPUs (AMD EPYC).", "PBE0-D3(BJ) relaxations and vibrations, in the DFT code, 2 runs (34 to 35 atoms): 624 to 945 s each on 16 vCPUs (AMD EPYC).", "single points in four functionals, with PBE0's charges and bond orders, in the DFT code, 2 runs (34 to 35 atoms): 255 to 316 s each on 16 vCPUs (AMD EPYC).", "PBE0-D3(BJ) relaxations and vibrations, in the DFT code (1 atoms): 5 s on 4 vCPUs (Intel Xeon).", "single points in four functionals, with PBE0's charges and bond orders, in the DFT code (1 atoms): 7 s on 4 vCPUs (Intel Xeon).", "PBE0 single points without and with spin–orbit coupling, in the DFT code, 2 runs (34 to 35 atoms): 38 to 191 s each on 16 vCPUs (AMD EPYC).", "PBE0 single points without and with spin–orbit coupling, in the DFT code (2 atoms): 3 s on 4 vCPUs (AMD EPYC).", "PBE0-D3(BJ) single points of the two unrelaxed fragments, in the DFT code (34 atoms): 64 s on 8 vCPUs (Intel Xeon)."]}